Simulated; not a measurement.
{"subject": "A step of wet etching: the Si–Ge bond of Si(OSiH₃)₃–GeH₃, attacked in water by HF, with 3 further water molecules", "context": "The cluster is a free molecule that stands for one site of SiGe under its native oxide, with no lattice to hold it. The etchant is met in dilute HF. Clusters and etchants are crossed systematically, so this needn't be a workable etch, and one step's rate isn't a film's etch rate.", "cluster_smiles": "[SiH3]O[Si:1](O[SiH3])(O[SiH3])[GeH3:2]", "etchant_smiles": "[FH:3]", "numbered_atoms": "1 is the centre, 2 leaves it, and 3 or an atom like it attacks. Protons on N, O, S and halogens are free to move, so the names are of the starting forms.", "total_charge": 0, "method": {"search": "A learned potential (OrbMol-v2), with a correction for the solvent that we fitted to DFT, searched at random for the complexes, intermediates and saddles, with protons passing directly or by way of the other molecules. It kept only paths on which the named etchant breaks the named bond, though a water may bind the centre too, and which leave the cluster's other bonds whole. So an attack by another of the molecules, on another bond or on a capping group may be faster. Most of that search ran on a quicker network that we taught to copy the potential, which then refined the lowest. All structures are closed shells, so no path by way of radicals, or of the solid's own electrons and holes, was searched.", "structures_and_vibrations": "B3LYP-D4 in PySCF, in a C-PCM continuum of water with SMD's radii (but at least 2 Å for metals), then converged the lowest candidates, followed each saddle downhill to both its ends by relaxations in short steps, and gave the vibrations, by differences of its forces. Its basis is def2-SVP on H to F, and def2-TZVP on heavier atoms without the main groups' f functions, with diffuse functions on N, chalcogens and halogens. Every structure, vibration and energy here is from DFT or beyond. ", "energies": "Final energies are single points by PySCF, in the def2-TZVPD basis with density fitting, in SMD's continuum of water at 25 °C, with SMD18's radii for Br and I and at least 2 Å for each metal. Elements past Kr have def2's scalar-relativistic core potentials, and there is no other relativity, no spin–orbit coupling and no counterpoise correction. The second continuum is C-PCM, with 1.2 times the van der Waals radii (1.32 Å for H, and at least 2.4 Å for metals) and no surface tensions. The values in a vacuum are on the same structures. There most ions with two or more negative charges don't bind their last electrons, which only the basis holds in. CCSD(T) is a composite estimate of its basis limit in a vacuum, with ωB97M-V's solvation energy added: Hartree–Fock in quadruple zeta, MP2's correlation extrapolated from triple and quadruple zeta (both by PySCF), and Psi4's DLPNO-CCSD(T) less its local MP2 in triple zeta, with its normal cut-offs, but for a tight one on pairs and looser ones on triples. The bases are jun-cc-pV(n+d)Z for H, B to F and Al to Cl, cc-pwCVnZ for the d block, and aug-cc-pwCVnZ less its highest diffuse shell for the heavier p block, with core potentials from Cu on. The d block's outer cores and the heavier p block's d shells are correlated, and other cores are frozen. On 14 small reactions of ours, the local approximation was 0.014 eV (0.6% of their mean size) from canonical CCSD(T) on average, and at most 0.04 eV (3%), and bound every complex a little too weakly.", "charges_and_bond_orders": "Charges, Wiberg's bond orders (both in intrinsic atomic orbitals) and frontier levels are ωB97M-V's in SMD. Atoms are numbered by their lines in that point's own structure, and angles are in degrees.", "free_energies": "A free energy adds to each method's energy the zero-point and thermal terms of a rigid rotor and harmonic oscillator, with Grimme's free-rotor entropy for soft modes, at 1 mol/L. Each state is the lowest arrangement that was found for it, with no symmetry number or entropy of conformers, so values are for one bond. Changes of conformer and of hydrogen bonds, the moves of protons away from an intermediate's centre or within the reactants' and products' complexes, and a metal's uptake of water are all taken to be fast.", "barriers_and_rates": "The barrier is the largest rise in free energy along the path, from the separate reactants, their complex, or any intermediate that is reached before that rise's top. B3LYP-D4, with estimated thermal terms, judges which minima off the path are so reached. But where such a minimum seemed deep enough to raise the barrier, and its way in lay within about 30 kJ/mol of that top, ωB97M-V at 25 °C settles it for all methods. Every method's barrier is along the path that is lowest by ωB97M-V, which needn't be its own lowest. Rates are Eyring's, with no tunnelling or recrossing. The continuum is that of pure water at 25 °C at every temperature, which is a rough stand-in for a hot or concentrated bath, and its own entropy is counted in the energy. Bringing molecules together costs a gas's entropy here, so a barrier from the separate reactants probably grows too fast with temperature, by roughly 15 kJ/mol in 100 K, and these rates give no reliable activation energy."}, "known_errors": "These calculations missed their check against measurements, in every method. On 31 measured rates of molecules in water, ωB97M-V's barriers are 13 kJ/mol (17%) off on average, which is over a hundredfold in rate. It orders 49 of 53 clearly different pairs of molecules' rates rightly, but its differences are about as far off as the measured ones are large. Against 19 etch rates of Si, Ge and their compounds, each taken as one site's barrier, it's 27 kJ/mol (30%) off, and orders only 16 of 21 clear pairs rightly, so it doesn't predict selectivities. Its 22 activation energies are 30 kJ/mol (51%) too low on average. No molecule tested an oxidation, fluoride's attack on Si, or any bond of Si or Ge but Si–O, and nothing tested HfO₂, ZrO₂, a low-k film or any III–V compound but AlN. For bonds of Ge, ωB97M-V rightly makes SiGe slower than Si in TMAH, but with a barrier 40 kJ/mol (46%) too high. That of Ge in H₂O₂ is 57 (83%) too high, which wrongly makes it slower than Si there, though it really etches far faster. In our own tests, three new searches in place of the one, with an earlier and less thorough way of following them up, moved 102 barriers by 4 kJ/mol (6%) on average, 13 of them by over 10, and by at most 26. Converging and vibrating the structures again in a triple-zeta basis on every atom moved 21 smaller cases' barriers by 1.2 kJ/mol (1.4%) on average, and by at most 4. The forces leave out the grid's response. Adding it, on a finer grid, moved 34 structures' free energies by 0.3 kJ/mol on average (0.4% of a typical barrier), and by at most 3.", "separate_reactants": {"about": "The zero of every level is the cluster alone at 1 mol/L, and the etchant together with its waters at 1 mol/L, each in the continuum.", "cluster": {"centre": "Si3", "centre's_charge": 1.56, "centre's_neighbours": [{"atoms": "Si3–Ge4", "group": "GeH₃, which leaves", "length_ang": 2.369, "bond_order": 0.91, "charge": 0.18}, {"atoms": "Si3–O2", "group": "O(Si)", "length_ang": 1.633, "bond_order": 0.73, "charge": -1.01, "hydrogen_bonds_accepted": 0, "angle_from_the_leaving_atom": 110}, {"atoms": "Si3–O5", "group": "O(Si)", "length_ang": 1.633, "bond_order": 0.73, "charge": -1.01, "hydrogen_bonds_accepted": 0, "angle_from_the_leaving_atom": 110}, {"atoms": "Si3–O7", "group": "O(Si)", "length_ang": 1.633, "bond_order": 0.73, "charge": -1.01, "hydrogen_bonds_accepted": 0, "angle_from_the_leaving_atom": 110}], "highest_filled_eV": -10.067, "lowest_empty_eV": 0.827}, "etchant_with_its_waters": {"molecules": "HF + 3 H₂O", "highest_filled_eV": -11.694}}, "mechanism": "associative: the centre takes a new group, and the bond breaks afterwards", "lowest_path_found": [{"point": "the reactants' complex", "molecules": "GeSi₄H₁₂O₃ + HF + 3 H₂O", "free_energy_at_25_C_kJ_per_mol": {"ωB97M-V": 36.6, "PBE0-D3(BJ)": 34.7, "r²SCAN-D4": 34.6, "LC-ωPBE-D3(BJ)": 36.6, "ωB97M-V in C-PCM": 45.4}, "energy_without_thermal_terms_by_ωB97M-V_kJ_per_mol": -26.6, "centre": "Si3", "centre's_charge": 1.54, "centre's_neighbours": [{"atoms": "Si3–Ge8", "group": "GeH₃, which leaves", "length_ang": 2.378, "bond_order": 0.9, "charge": 0.18}, {"atoms": "Si3–O2", "group": "O(Si)", "length_ang": 1.628, "bond_order": 0.74, "charge": -1.0, "hydrogen_bonds_accepted": 0, "angle_from_the_leaving_atom": 112}, {"atoms": "Si3–O4", "group": "O(Si)", "length_ang": 1.651, "bond_order": 0.7, "charge": -1.0, "hydrogen_bonds_accepted": 1, "angle_from_the_leaving_atom": 112}, {"atoms": "Si3–O6", "group": "O(Si)", "length_ang": 1.638, "bond_order": 0.74, "charge": -1.0, "hydrogen_bonds_accepted": 1, "angle_from_the_leaving_atom": 110}]}, {"point": "saddle 1", "what": "Between the two ends of its descents, Si3–F9 forms and H25 moves from F9 to O10.", "unstable_mode_per_cm": "107i", "that_mode_mostly_changes": ["Si3–F9", "F9–H25"], "free_energy_at_25_C_kJ_per_mol": {"ωB97M-V": 60.1, "PBE0-D3(BJ)": 65.1, "r²SCAN-D4": 54.9, "LC-ωPBE-D3(BJ)": 62.6, "ωB97M-V in C-PCM": 71.1}, "energy_without_thermal_terms_by_ωB97M-V_kJ_per_mol": -10.5, "centre": "Si3", "centre's_charge": 1.52, "centre's_neighbours": [{"atoms": "Si3–Ge8", "group": "GeH₃, which leaves", "length_ang": 2.378, "bond_order": 0.89, "charge": 0.17}, {"atoms": "Si3–O2", "group": "O(Si)", "length_ang": 1.702, "bond_order": 0.61, "charge": -1.03, "hydrogen_bonds_accepted": 0, "angle_from_the_leaving_atom": 99}, {"atoms": "Si3–O4", "group": "O(Si)", "length_ang": 1.656, "bond_order": 0.71, "charge": -1.0, "hydrogen_bonds_accepted": 0, "angle_from_the_leaving_atom": 120}, {"atoms": "Si3–O6", "group": "O(Si)", "length_ang": 1.673, "bond_order": 0.67, "charge": -0.99, "hydrogen_bonds_accepted": 1, "angle_from_the_leaving_atom": 120}, {"atoms": "Si3–F9", "group": "F", "length_ang": 2.07, "bond_order": 0.25, "charge": -0.6, "hydrogen_bonds_accepted": 1, "angle_from_the_leaving_atom": 80}], "other_changing_bonds": [{"atoms": "F9–H25", "length_ang": 1.349, "bond_order": 0.24}, {"atoms": "O10–H25", "length_ang": 1.063, "bond_order": 0.58}]}, {"point": "intermediate 1", "what": "an adduct", "molecules": "GeSi₄H₁₂O₃F⁻ + H₃O⁺ + 2 H₂O", "free_energy_at_25_C_kJ_per_mol": {"ωB97M-V": 53.4, "PBE0-D3(BJ)": 56.4, "r²SCAN-D4": 45.9, "LC-ωPBE-D3(BJ)": 55.7, "ωB97M-V in C-PCM": 61.2}, "energy_without_thermal_terms_by_ωB97M-V_kJ_per_mol": -16.3, "centre": "Si3", "centre's_charge": 1.56, "centre's_neighbours": [{"atoms": "Si3–Ge8", "group": "GeH₃, which leaves", "length_ang": 2.393, "bond_order": 0.86, "charge": 0.13}, {"atoms": "Si3–O2", "group": "O(Si)", "length_ang": 1.669, "bond_order": 0.68, "charge": -1.0, "hydrogen_bonds_accepted": 0, "angle_from_the_leaving_atom": 123}, {"atoms": "Si3–O4", "group": "O(Si)", "length_ang": 1.807, "bond_order": 0.48, "charge": -0.97, "hydrogen_bonds_accepted": 1, "angle_from_the_leaving_atom": 92}, {"atoms": "Si3–O6", "group": "O(Si)", "length_ang": 1.684, "bond_order": 0.66, "charge": -0.99, "hydrogen_bonds_accepted": 1, "angle_from_the_leaving_atom": 120}, {"atoms": "Si3–F9", "group": "F", "length_ang": 1.764, "bond_order": 0.44, "charge": -0.63, "hydrogen_bonds_accepted": 0, "angle_from_the_leaving_atom": 87}]}, {"point": "saddle 2", "what": "Between the two ends of its descents, Si3–Ge8 breaks.", "unstable_mode_per_cm": "89i", "that_mode_mostly_changes": ["Si3–Ge8"], "free_energy_at_25_C_kJ_per_mol": {"ωB97M-V": 77.6, "PBE0-D3(BJ)": 83.2, "r²SCAN-D4": 73.1, "LC-ωPBE-D3(BJ)": 94.7, "ωB97M-V in C-PCM": 92.6}, "energy_without_thermal_terms_by_ωB97M-V_kJ_per_mol": 13.1, "centre": "Si3", "centre's_charge": 1.85, "centre's_neighbours": [{"atoms": "Si3–Ge8", "group": "GeH₃, which leaves", "length_ang": 2.935, "bond_order": 0.34, "charge": -0.26}, {"atoms": "Si3–O2", "group": "O(Si)", "length_ang": 1.628, "bond_order": 0.74, "charge": -1.0, "hydrogen_bonds_accepted": 0, "angle_from_the_leaving_atom": 89}, {"atoms": "Si3–O4", "group": "O(Si)", "length_ang": 1.653, "bond_order": 0.67, "charge": -0.99, "hydrogen_bonds_accepted": 1, "angle_from_the_leaving_atom": 78}, {"atoms": "Si3–O6", "group": "O(Si)", "length_ang": 1.624, "bond_order": 0.74, "charge": -1.0, "hydrogen_bonds_accepted": 0, "angle_from_the_leaving_atom": 88}, {"atoms": "Si3–F9", "group": "F", "length_ang": 1.682, "bond_order": 0.52, "charge": -0.59, "hydrogen_bonds_accepted": 1, "angle_from_the_leaving_atom": 173}]}, {"point": "intermediate 2", "what": "an intermediate with the bond broken and a new group on the centre", "molecules": "Si₄H₉O₃F + GeH₃⁻ + H₃O⁺ + 2 H₂O", "free_energy_at_25_C_kJ_per_mol": {"ωB97M-V": 36.4, "PBE0-D3(BJ)": 43.0, "r²SCAN-D4": 33.1, "LC-ωPBE-D3(BJ)": 53.9, "ωB97M-V in C-PCM": 45.9}, "energy_without_thermal_terms_by_ωB97M-V_kJ_per_mol": -17.3, "centre": "Si3", "centre's_charge": 2.0, "centre's_neighbours": [{"atoms": "Si3–Ge8", "group": "GeH₃, which leaves", "length_ang": 4.028, "bond_order": 0, "charge": -0.29}, {"atoms": "Si3–O2", "group": "O(Si)", "length_ang": 1.622, "bond_order": 0.72, "charge": -1.0, "hydrogen_bonds_accepted": 1, "angle_from_the_leaving_atom": 66}, {"atoms": "Si3–O4", "group": "O(Si)", "length_ang": 1.598, "bond_order": 0.77, "charge": -1.01, "hydrogen_bonds_accepted": 0, "angle_from_the_leaving_atom": 81}, {"atoms": "Si3–O6", "group": "O(Si)", "length_ang": 1.6, "bond_order": 0.76, "charge": -1.01, "hydrogen_bonds_accepted": 0, "angle_from_the_leaving_atom": 73}, {"atoms": "Si3–F9", "group": "F", "length_ang": 1.607, "bond_order": 0.63, "charge": -0.58, "hydrogen_bonds_accepted": 0, "angle_from_the_leaving_atom": 171}]}, {"point": "saddle 3", "what": "Between the two ends of its descents, H30 moves from O10 to Ge8.", "unstable_mode_per_cm": "482i", "that_mode_mostly_changes": ["Ge8–H30", "O10–H30"], "free_energy_at_25_C_kJ_per_mol": {"ωB97M-V": 31.5, "PBE0-D3(BJ)": 37.2, "r²SCAN-D4": 26.2, "LC-ωPBE-D3(BJ)": 46.7, "ωB97M-V in C-PCM": 38.8}, "energy_without_thermal_terms_by_ωB97M-V_kJ_per_mol": -15.8, "note": "By ωB97M-V, with the thermal terms, it lies under a neighbouring minimum, and so is no barrier from that side.", "centre": "Si3", "centre's_charge": 2.0, "centre's_neighbours": [{"atoms": "Si3–Ge8", "group": "GeH₃, which leaves", "length_ang": 4.026, "bond_order": 0, "charge": -0.21}, {"atoms": "Si3–O2", "group": "O(Si)", "length_ang": 1.622, "bond_order": 0.72, "charge": -1.0, "hydrogen_bonds_accepted": 1, "angle_from_the_leaving_atom": 66}, {"atoms": "Si3–O4", "group": "O(Si)", "length_ang": 1.598, "bond_order": 0.77, "charge": -1.01, "hydrogen_bonds_accepted": 0, "angle_from_the_leaving_atom": 81}, {"atoms": "Si3–O6", "group": "O(Si)", "length_ang": 1.6, "bond_order": 0.77, "charge": -1.01, "hydrogen_bonds_accepted": 0, "angle_from_the_leaving_atom": 73}, {"atoms": "Si3–F9", "group": "F", "length_ang": 1.607, "bond_order": 0.63, "charge": -0.58, "hydrogen_bonds_accepted": 0, "angle_from_the_leaving_atom": 171}], "other_changing_bonds": [{"atoms": "Ge8–H30", "length_ang": 1.966, "bond_order": 0.42}, {"atoms": "O10–H30", "length_ang": 1.149, "bond_order": 0.48}]}, {"point": "the products' complex", "molecules": "Si₄H₉O₃F + GeH₄ + 3 H₂O", "free_energy_at_25_C_kJ_per_mol": {"ωB97M-V": -83.0, "PBE0-D3(BJ)": -56.1, "r²SCAN-D4": -73.0, "LC-ωPBE-D3(BJ)": -70.1, "ωB97M-V in C-PCM": -80.5}, "energy_without_thermal_terms_by_ωB97M-V_kJ_per_mol": -136.4, "centre": "Si3", "centre's_charge": 1.99, "centre's_neighbours": [{"atoms": "Si3–Ge8", "group": "GeH₄, which leaves", "length_ang": 4.152, "bond_order": 0, "charge": 0.39}, {"atoms": "Si3–O2", "group": "O(Si)", "length_ang": 1.604, "bond_order": 0.76, "charge": -1.0, "hydrogen_bonds_accepted": 0}, {"atoms": "Si3–O4", "group": "O(Si)", "length_ang": 1.621, "bond_order": 0.73, "charge": -1.0, "hydrogen_bonds_accepted": 1}, {"atoms": "Si3–O6", "group": "O(Si)", "length_ang": 1.603, "bond_order": 0.76, "charge": -1.01, "hydrogen_bonds_accepted": 0}, {"atoms": "Si3–F9", "group": "F", "length_ang": 1.609, "bond_order": 0.62, "charge": -0.58, "hydrogen_bonds_accepted": 0}]}], "barrier": {"at_25_C_kJ_per_mol": {"ωB97M-V": 77.6, "PBE0-D3(BJ)": 83.2, "r²SCAN-D4": 73.1, "LC-ωPBE-D3(BJ)": 94.7, "ωB97M-V in C-PCM": 92.6}, "range_over_the_methods_kJ_per_mol": 21.6, "that_range_as_percent_of_ωB97M-V's_barrier": 28, "by_ωB97M-V_it_runs": "from the separate reactants to saddle 2", "its_parts_by_ωB97M-V_kJ_per_mol": {"energy_in_a_vacuum": 77.3, "the_continuum": -64.2, "zero_point_energy": 6.8, "thermal_enthalpy": -2.4, "minus_T_times_entropy": 60.1}, "the_same_rise_by_the_structures'_B3LYP-D4_kJ_per_mol": 99.6}, "rates": [{"celsius": 25, "barrier_by_ωB97M-V_kJ_per_mol": 77.6, "log10_of_the_rate_per_second_with_1_mol_per_L_of_etchant": {"ωB97M-V": -0.8, "PBE0-D3(BJ)": -1.8, "r²SCAN-D4": 0.0, "LC-ωPBE-D3(BJ)": -3.8, "ωB97M-V in C-PCM": -3.4}, "log10_of_the_dilute_rate_constant_from_the_separate_reactants_by_ωB97M-V_L_per_mol_s": -0.8}, {"celsius": 80, "barrier_by_ωB97M-V_kJ_per_mol": 88.5, "log10_of_the_rate_per_second_with_1_mol_per_L_of_etchant": {"ωB97M-V": -0.2, "PBE0-D3(BJ)": -1.0, "r²SCAN-D4": 0.4, "LC-ωPBE-D3(BJ)": -2.7, "ωB97M-V in C-PCM": -2.4}}], "net_reaction": {"about": "That bond's reaction with the neutral reagent, between separate molecules in the continuum with no explicit water, each at 1 mol/L but for water, which is pure. Against eight measured equilibria, ωB97M-V's net reactions are 28 kJ/mol (109%) too favourable for the four in which HF replaces a borate's OH, and 6 (47%) off on average for the rest. Against the NBS tables (Wagman et al., J. Phys. Chem. Ref. Data 11, Suppl. 2, 1982), ωB97M-V in SMD hydrates a lone HF 14 kJ/mol (43%) too weakly, and a water 4 kJ/mol (16%) too strongly, which by itself makes the side with HF too high.", "smiles": "F + [SiH3]O[Si]([GeH3])(O[SiH3])O[SiH3] >> F[Si](O[SiH3])(O[SiH3])O[SiH3] + [GeH4]", "free_energy_at_25_C_kJ_per_mol": {"ωB97M-V": -142.6, "PBE0-D3(BJ)": -125.6, "r²SCAN-D4": -144.2, "LC-ωPBE-D3(BJ)": -130.9, "CCSD(T)": -141.5, "ωB97M-V in C-PCM": -144.8}, "energy_without_thermal_terms_by_ωB97M-V_kJ_per_mol": -134.5}, "starts_in_the_search": 8584, "doubts": ["Some of these results are doubtful; see the notes after them."], "series": ["Si–GeH₃, with GeH₃ or OSiH₃ on the centre, in which what changes is the number of OSiH₃ groups on the centre", "Si(OSiH₃)₃–GeH₃ with each etchant"], "structures_ang": {"the separate cluster": ["Si -0.483 2.704 -0.866", "O 0.263 1.235 -0.905", "Si 0.215 -0.350 -0.514", "Ge 0.981 -1.669 -2.326", "O 1.154 -0.593 0.800", "Si 1.936 0.060 2.096", "O -1.324 -0.743 -0.133", "Si -2.411 -1.137 1.043", "H -0.449 3.286 -2.228", "H -1.888 2.546 -0.420", "H 0.243 3.590 0.074", "H 2.423 -1.278 -2.706", "H 0.963 -3.164 -1.949", "H 0.078 -1.466 -3.559", "H 1.180 -0.258 3.330", "H 2.036 1.531 1.937", "H 3.291 -0.533 2.173", "H -3.071 -2.410 0.670", "H -1.714 -1.292 2.342", "H -3.423 -0.060 1.142"], "the reactants' complex": ["Si -0.704 3.674 -1.584", "O -0.646 2.071 -1.211", "Si 0.027 0.755 -0.528", "O -0.684 -0.538 -1.269", "Si -1.686 -0.730 -2.589", "O -0.383 0.697 1.057", "Si -1.748 0.939 1.978", "Ge 2.393 0.723 -0.763", "F -0.949 -2.441 2.512", "O 2.386 -2.749 0.808", "O -0.248 -2.895 0.249", "O 1.463 -0.985 2.738", "H 0.673 4.199 -1.746", "H -1.395 4.404 -0.495", "H -1.456 3.823 -2.850", "H -3.001 -0.108 -2.314", "H -1.837 -2.186 -2.792", "H -1.067 -0.100 -3.777", "H -2.178 2.350 1.840", "H -1.389 0.651 3.382", "H -2.832 0.042 1.517", "H 3.076 0.850 0.610", "H 2.851 -0.586 -1.431", "H 2.830 1.906 -1.648", "H -0.688 -2.632 1.536", "H 2.207 -2.062 1.496", "H 2.901 -2.294 0.123", "H -0.443 -2.115 -0.311", "H 0.745 -2.904 0.337", "H 0.664 -1.526 2.897", "H 1.118 -0.233 2.225"], "saddle 1": ["Si 1.663 -2.097 2.010", "O 0.215 -1.619 1.417", "Si -0.519 -0.166 0.920", "O -1.216 -0.755 -0.461", "Si -1.200 -2.237 -1.185", "O 0.893 0.694 0.666", "Si 1.292 2.303 0.741", "Ge -1.853 0.260 2.842", "F -1.424 1.602 0.336", "O -1.588 1.937 -2.047", "O 2.131 -0.275 -1.685", "O 0.204 0.706 -3.296", "H 1.530 -3.497 2.483", "H 2.088 -1.245 3.151", "H 2.721 -2.046 0.969", "H -1.858 -3.255 -0.331", "H 0.179 -2.679 -1.501", "H -1.962 -2.100 -2.449", "H 0.644 2.963 1.896", "H 2.763 2.345 0.920", "H 0.951 3.006 -0.516", "H -1.665 -0.809 3.946", "H -1.523 1.629 3.478", "H -3.356 0.284 2.485", "H -1.515 1.789 -0.997", "H -0.826 1.407 -2.547", "H -1.458 2.884 -2.229", "H 1.791 -0.057 -0.793", "H 2.169 -1.244 -1.706", "H -0.177 -0.031 -3.800", "H 0.909 0.305 -2.716"], "saddle 2": ["Si 2.975 -2.357 0.291", "O 2.028 -1.404 -0.672", "Si 0.770 -0.374 -0.584", "O -0.762 -0.965 -0.777", "Si -1.443 -2.371 -1.345", "O 0.927 1.102 0.075", "Si 1.177 1.954 1.463", "Ge 0.158 -1.399 2.098", "F 0.917 0.170 -2.169", "O -0.568 2.414 -2.715", "O -1.718 2.987 -0.543", "O -2.491 0.835 0.477", "H 4.044 -2.876 -0.594", "H 3.583 -1.569 1.387", "H 2.208 -3.494 0.848", "H -2.743 -2.533 -0.661", "H -1.649 -2.262 -2.808", "H -0.548 -3.512 -1.052", "H 2.208 1.305 2.305", "H -0.080 2.093 2.229", "H 1.652 3.294 1.048", "H -1.034 -0.578 2.758", "H -0.613 -2.778 1.940", "H 0.952 -1.737 3.432", "H -2.245 0.765 1.416", "H 0.011 1.631 -2.589", "H -2.494 3.538 -0.746", "H -1.236 2.759 -1.445", "H -2.056 2.092 -0.093", "H 0.021 3.129 -3.007", "H -1.954 0.141 0.034"], "saddle 3": ["Si 0.301 3.024 1.153", "O -0.092 2.032 -0.132", "Si -1.359 1.361 -0.890", "O -2.621 1.200 0.077", "Si -3.633 0.566 1.218", "O -0.905 0.008 -1.616", "Si -0.988 -1.619 -1.896", "Ge 0.312 -0.972 1.934", "F -1.790 2.387 -2.049", "O 2.883 -0.802 0.185", "O 2.378 1.216 -1.416", "O 3.069 -3.029 -1.229", "H -0.780 2.972 2.160", "H 1.581 2.540 1.707", "H 0.453 4.403 0.636", "H -3.049 0.763 2.561", "H -4.916 1.298 1.111", "H -3.849 -0.872 0.950", "H 0.216 -2.271 -1.343", "H -2.209 -2.171 -1.270", "H -1.038 -1.812 -3.364", "H -1.072 -1.155 1.189", "H -0.093 0.271 2.826", "H 0.116 -2.102 3.027", "H 2.184 -3.410 -1.355", "H 2.709 -0.051 -0.470", "H 2.947 -1.657 -0.346", "H 2.213 0.948 -2.334", "H 1.516 1.536 -1.086", "H 1.942 -0.879 0.839", "H 3.576 -3.722 -0.776"], "the products' complex": ["Si 0.554 2.300 -1.657", "O -0.381 1.684 -0.441", "Si -1.077 0.459 0.326", "O -0.040 -0.397 1.230", "Si 1.553 -0.443 1.719", "O -1.975 -0.490 -0.605", "Si -2.289 -1.226 -2.050", "Ge 0.577 3.784 2.181", "F -2.110 1.121 1.366", "O 0.957 -0.891 -1.597", "O -1.017 -3.158 1.264", "O 0.807 -3.544 -0.776", "H 0.165 1.696 -2.950", "H 0.300 3.758 -1.693", "H 1.983 2.050 -1.377", "H 2.310 0.644 1.064", "H 2.105 -1.764 1.355", "H 1.580 -0.274 3.189", "H -1.761 -0.411 -3.166", "H -3.763 -1.329 -2.164", "H -1.698 -2.580 -2.069", "H 1.659 3.727 1.090", "H -0.749 4.267 1.571", "H 0.386 2.383 2.786", "H 1.020 4.756 3.290", "H 1.084 -0.898 -2.556", "H 0.924 -1.843 -1.343", "H -0.804 -2.221 1.429", "H 0.146 -3.490 -0.045", "H -0.813 -3.611 2.097", "H 0.367 -4.059 -1.469"]}, "notes_on_the_results": {"doubts": ["For intermediate 2: a further imaginary mode of 104i cm⁻¹ remained, though it was pushed along that mode and relaxed again."]}, "run_times": ["search by a learned potential (OrbMol-v2) plus a model of solvation (31 atoms): 569 s on 32 vCPUs (AMD EPYC).", "convergence of saddles, with the descents to their ends, by B3LYP-D4 in C-PCM water, in PySCF, 4 runs (31 atoms): 1,031 to 1,912 s each on 16 vCPUs (AMD EPYC).", "relaxation of the lowest candidates by B3LYP-D4 in C-PCM water, in PySCF, 5 runs (31 atoms): 170 to 834 s each on 16 vCPUs (AMD EPYC, Intel Xeon).", "vibrations by B3LYP-D4 in C-PCM water, in PySCF, 7 runs (31 atoms): 987 to 1,696 s each on 32 vCPUs (AMD EPYC, Intel Xeon).", "def2-TZVPD single points in PySCF, in four functionals in SMD water, and in ωB97M-V also in C-PCM and a vacuum, 8 runs (31 atoms): 807 to 1,148 s each on 8 vCPUs (AMD EPYC, Intel Xeon).", "search by a learned potential (OrbMol-v2) plus a model of solvation, 3 runs (11 to 20 atoms): 192 to 238 s each on 16 vCPUs (AMD EPYC, Intel Xeon).", "relaxation of the lowest candidates by B3LYP-D4 in C-PCM water, in PySCF, 2 runs (17 to 20 atoms): 213 to 370 s each on 8 vCPUs (AMD EPYC).", "vibrations by B3LYP-D4 in C-PCM water, in PySCF, 2 runs (17 to 20 atoms): 227 to 581 s each on 16 vCPUs (AMD EPYC).", "relaxation of the lowest candidates by B3LYP-D4 in C-PCM water, in PySCF, 3 runs (2 to 11 atoms): 12 to 117 s each on 4 vCPUs (AMD EPYC).", "vibrations by B3LYP-D4 in C-PCM water, in PySCF, 3 runs (2 to 11 atoms): 7 to 113 s each on 4 vCPUs (AMD EPYC).", "search by a learned potential (OrbMol-v2) plus a model of solvation, 2 runs (2 to 5 atoms): 11 to 15 s each on 4 vCPUs (AMD EPYC).", "def2-TZVPD single points in PySCF, in four functionals in SMD water, and in ωB97M-V also in C-PCM and a vacuum, 5 runs (2 to 20 atoms): 11 to 471 s each on 4 vCPUs (AMD EPYC)."]}